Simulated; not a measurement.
{"formula": "Ba2GaSbS5", "space_group": "Pnma", "property": "orbital make-up of the electronic states", "method": {"name": "r²SCAN+rVV10, with Löwdin's projections of the states", "program": "our DFT code", "known_error": "In our tests on 61 crystals, our DFT code and VASP agreed within 0.05 eV on a centre and 1 point on a share nine times in ten, but another choice of orbitals often changes a share by 10 to 60% of itself, and typically moves a centre by 0.1 eV, or by 0.3 for an early metal's d and 0.7 for a metal's p."}, "notes": ["Our DFT code projects the states on free atoms' orbitals, made orthogonal by Löwdin's method, and our own script averages over energy, so counts and shares are approximate.", "A shell's centre is the mean energy of the middle 80% of its filled states, over all its element's atoms, and its marks are the means around their 10% and 90% points. Its count includes its share of the bonds, so a formally empty shell has one too.", "Energies are from the valence-band top, and states are counted down to −17 eV. A shell may have gaps between its marks, so its centre is a mean and needn't be a level. Weight in a distant band can pull a mark far out, and the centre too.", "The shares of the highest filled and the lowest empty state are means over any states that are degenerate with them. Those within 0.3 eV can differ, since a flatter band nearby can outweigh that state.", "The rest of the states lies in shells that aren't named, such as most elements' outer s, or in no orbital, as between the atoms. Most metals' empty p shells aren't projected on, so their neighbours' counts and shares take in part of that weight.", "The empty d shell of Ba is projected on for the shares, and not for the counts.", "The d shell of Ba is wide enough to take in part of the neighbours' states, so its weight in the filled states can be too high.", "These states are calculated without spin–orbit coupling, which would split Ba 5p and Sb 5p.", "The remaining notes are on the crystal's structure and ground state.", "The gap in r²SCAN+rVV10 is typically 20 to 30% too narrow, by our tests."], "structure": {"cell": {"a": 12.157, "b": 8.868, "c": 8.952}, "sites": [["Ba", "8d", 0.177, 0.0069, 0.1202], ["Ga", "4c", 0.4055, 0.25, 0.3286], ["Sb", "4c", 0.4772, 0.25, 0.9734], ["S", "4c", 0.008, 0.25, 0.967], ["S", "4c", 0.2254, 0.25, 0.3826], ["S", "4c", 0.2888, 0.25, 0.8808], ["S", "8d", 0.0543, 0.5509, 0.6727]], "relaxed_in": "r²SCAN+rVV10", "starting_structure": "a calculated one from the Materials Project"}, "values": {"filled_shells": {"Ba 5p": {"electrons_per_atom": 6.0, "centre_eV": -11.99, "lower_mark_eV": -12.7, "upper_mark_eV": -11.1}, "Ga 4s": {"electrons_per_atom": 1.0, "centre_eV": -7.72, "lower_mark_eV": -13.6, "upper_mark_eV": -4.3}, "Ga 4p": {"electrons_per_atom": 1.9, "centre_eV": null, "lower_mark_eV": null, "upper_mark_eV": -1.9}, "Sb 5s": {"electrons_per_atom": 1.8, "centre_eV": -7.7, "lower_mark_eV": -13.2, "upper_mark_eV": -0.8}, "Sb 5p": {"electrons_per_atom": 2.4, "centre_eV": null, "lower_mark_eV": null, "upper_mark_eV": -0.9}, "S 3p": {"electrons_per_atom": 4.9, "centre_eV": -1.79, "lower_mark_eV": -4.5, "upper_mark_eV": -0.6}}, "shares_within_0.3_eV_of_the_valence_band_top_percent": {"S 3p": 73, "Sb 5p": 10, "Sb 5s": 10, "Ba 5d": 2, "Ga 4p": 1, "the rest": 4}, "shares_within_0.3_eV_of_the_conduction_band_bottom_percent": {"Sb 5p": 36, "S 3p": 19, "Ba 5d": 15, "Ga 4s": 10, "Ga 4p": 5, "Sb 5s": 2, "the rest": 13}, "shares_of_the_highest_filled_state_percent": {"S 3p": 71, "Sb 5s": 13, "Sb 5p": 10, "Ba 5d": 1, "Ga 4p": 1, "the rest": 3}, "shares_of_the_lowest_empty_state_percent": {"Sb 5p": 38, "S 3p": 19, "Ga 4s": 15, "Ba 5d": 9, "Ga 4p": 5, "Sb 5s": 1, "the rest": 13}}, "ground_state": {"method": "r²SCAN+rVV10", "program": "our DFT code", "energy_above_hull_meV_per_atom": 0, "magnetic_order": "none"}, "notes_on_the_results": {"notes": ["Part of Ga 4p lies far down, among the s bands, which pull its lower mark down to −12.7 eV, and can pull its centre too, which comes out at −6.37 eV, so neither is given as a value.", "Part of Sb 5p lies far down, among the s bands, which pull its lower mark down to −11.9 eV, and can pull its centre too, which comes out at −4.01 eV, so neither is given as a value.", "The highest energy at which Ba 5p holds most of the states is −11.70 eV, with no empty range between that and the next filled states."]}, "run_times": {"this_property": ["Our DFT code, r²SCAN+rVV10 single point with density of states, 2 runs (36 atoms, 3×3×3 k-mesh, 245-point k-mesh for the density of states): 95 s to 1.9 min each on 16 vCPUs (AMD EPYC).", "Of these, the runs added for the analysis of the shells (methods run: r²SCAN+rVV10) used 25 vCPU-minutes.", "Of these, the runs added for the analysis of the band edges (methods run: r²SCAN+rVV10) used 30 vCPU-minutes.", "A calculation may also rest on runs that weren't added for it."]}}